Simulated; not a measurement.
{"formula": "BaGa2", "space_group": "P6/mmm", "property": "Bader charges", "method": {"name": "r²SCAN, with Bader's analysis of the density", "program": "our DFT code", "known_error": "In our tests on over 100 crystals, our DFT code's and VASP's mean charges of an element differed by 0.01 e in the median, and by about 0.3 e at most, in perchlorates, where our DFT code's match a calculation with all the electrons."}, "notes": ["A Bader charge is not an oxidation state: in a salt it's usually smaller, and in an alloy it also counts how the atoms share the space.", "Our own script averages the atoms' charges, and gives any maximum of the density on a bond between two like atoms of a non-metal or metalloid to those atoms.", "Electrons between the atoms, as in an electride, count as an atom's unless the density has a maximum there."], "caution": "The crystal's structure or ground state is in some doubt; see the notes after the results.", "values": {"mean_charges_e": {"Ba": 1.24, "Ga": -0.62}, "mean_basin_volumes_Å3": {"Ba": 29.9, "Ga": 28.4}}, "structure": {"cell": {"a": 4.411, "c": 5.14}, "sites": [["Ba", "1a", 0, 0, 0], ["Ga", "2d", "1/3", "2/3", 0.5]], "relaxed_in": "r²SCAN", "starting_structure": "a calculated one from the Materials Project"}, "ground_state": {"method": "r²SCAN", "program": "our DFT code", "energy_above_hull_meV_per_atom": 0, "magnetic_order": "none"}, "notes_on_the_results": {"notes": ["The remaining notes are on the crystal's structure and ground state.", "Learned potentials relaxed some other structures of this formula and put them higher, and DFT didn't calculate them, so one may still be lower."]}, "run_times": {"this_property": ["Our DFT code, r²SCAN single point with Bader charges (3 atoms, 2,925 k-points): 13 s on 4 vCPUs (AMD EPYC)."]}}